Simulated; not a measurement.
{"formula": "Ca6As2ON", "space_group": "P4/mmm", "property": "electric field gradients and quadrupole couplings", "method": {"name": "r²SCAN", "program": "dft", "known_error": "In our tests on 74 crystals, 83 quadrupole couplings of various elements lay typically 10% from the measured ones, and within 25% four times in five, though small ones can be far off."}, "notes": ["The gradients are for atoms at rest. Vzz is the tensor's principal value of largest size. A coupling is the size of eQVzz/h, for the isotope's tabulated quadrupole moment Q (Stone, IAEA, INDC(NDS)-0833, 2021). A site's number counts its element's sites in the structure's order."], "structure": {"cell": {"a": 4.703, "c": 9.415}, "sites": [["Ca", "2e", 0, 0.5, 0.5], ["Ca", "2f", 0, 0.5, 0], ["Ca", "2g", 0, 0, 0.2533], ["As", "2h", 0.5, 0.5, 0.2395], ["O", "1a", 0, 0, 0], ["N", "1b", 0, 0, 0.5]], "relaxed_in": "r²SCAN", "starting_structure": "a calculated one from the Alexandria database"}, "values": {"sites": {"Ca1": {"Vzz_1e21_V_per_m2": -11.1, "asymmetry": 0.01, "isotope": "43Ca", "quadrupole_coupling_size_MHz": 10.9, "highest_NQR_line_MHz": 2.34}, "Ca2": {"Vzz_1e21_V_per_m2": -4.56, "asymmetry": 0.02, "isotope": "43Ca", "quadrupole_coupling_size_MHz": 4.5, "highest_NQR_line_MHz": 0.965}, "Ca3": {"Vzz_1e21_V_per_m2": -7.67, "asymmetry": 0.0, "isotope": "43Ca", "quadrupole_coupling_size_MHz": 7.56, "highest_NQR_line_MHz": 1.62}, "As": {"Vzz_1e21_V_per_m2": -0.3, "asymmetry": 0.0, "Vzz_axis": "along c", "isotope": "75As", "quadrupole_coupling_size_MHz": 2.24, "highest_NQR_line_MHz": 1.12}, "O": {"Vzz_1e21_V_per_m2": -0.01}, "N": {"Vzz_1e21_V_per_m2": -0.18, "asymmetry": 0.0, "isotope": "14N", "quadrupole_coupling_size_MHz": 0.09, "highest_NQR_line_MHz": 0.067}}}, "ground_state": {"method": "r²SCAN", "program": "dft", "energy_above_hull_meV_per_atom": 102, "magnetic_order": "none"}, "notes_on_the_results": {"notes": ["By Löwdin's projections, As's p orbital along the axis of Vzz holds 1.40 electrons, and the two across it 1.40 each on average. These counts move charge from anions to cations, so they compare only between sites with like neighbours, and to about 0.03 electron. In our tests an imbalance of under 0.2 electron followed the gradient poorly.", "At Ca1, Ca2, Ca3, O and N, a coarser mesh of k-points may change the gradient by up to a quarter, or by 0.04 × 10²¹ V/m² where it is small.", "At O the asymmetry comes out as 0.00, and 17O's coupling and highest NQR line as 0.0075 and 0.0022 MHz. Only Vzz is given as a value, and it shows only that the gradient is near zero, since in a metal so small a one may be mostly the k-mesh's noise."]}, "run_times": {"this_property": ["r²SCAN single point with electric field gradients, 2 runs (10 atoms): 5 s (968 k-points) and 16 s (1,960 k-points) on 16 vCPUs (AMD EPYC).", "r²SCAN single point (10 atoms, 432 k-points): 23 s on 4 vCPUs (AMD EPYC).", "Together these used 7.1 vCPU-minutes."]}}